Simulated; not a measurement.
{"step": "Ni(iPr-dad)* → Ni(CH3CH(CH2)NCHCHNCH(CH3)CH3)* + H*", "abbreviations": {"iPr-dad": "1,4-diisopropyl-1,4-diazabutadiene, C8H16N2"}, "face": "δ-Ni₂Si(100)", "about": "Part of a network of reactions for the thermal atomic layer deposition of Ni2Si on itself. The slab was cut from the crystal at rev-vdW-DF2's lattice (a = 5.016, b = 3.715, c = 7.040 Å), and is 6.9 Å thick, with its lowest 44% of atoms held and Ni outermost. In rev-vdW-DF2 it had the lowest surface energy, by only 1 to 3%, of 57 endings of 9 low-index faces that aren't polar, each in its smallest cell, at chemical potentials midway between those of the film's equilibria with its two neighbouring solids. In rev-vdW-DF2's tests of this slab with Cl, CO and an adatom, a finer k-mesh than the energies' moved an energy of adsorption by up to 0.007 eV (0.5%), a wider cell (where the site was the same) by 0.009 eV (0.7%), and more held layers by 0.07 eV (5.0%), where the percentages are of those energies' mean size. The film is taken to be this form of the crystal, though it may grow in another, or be amorphous.", "method": "Plane-wave PAW DFT in our DFT code. rev-vdW-DF2 made the structures and vibrations, from starts that learned potentials proposed, and r²SCAN+rVV10, optB88-vdW and RPBE are single points on those structures. optB88-vdW is close kin to rev-vdW-DF2, so their agreement shows little, and RPBE has no dispersion, so it binds large fragments too weakly. A star marks what is adsorbed. Each fragment is alone in its cell on a clean face, where a film that grows is crowded and rough. Energies are electronic, with no zero-point energy unless they say so. The slab is Ni72Si36, with its lowest 48 atoms held, in a cell of 1.57 nm² by 25 Å, with a dipole correction. Its k-mesh is 2×2 shifted for structures and 2×2 shifted for energies, which are extrapolated from a Gaussian smearing of 0.2 eV. Each energy had a search for lower electronic states. rev-vdW-DF2's also tested for a magnet, and the other methods have spin only where it found one. Wavenumbers are with the slab held still, so by the reduced mass the stretch of a bond to one of its atoms is too low, by up to about half where that atom is much the lighter. Reactants and products are each at their lowest found, and apart, from runs that aren't among those timed here. Atoms count as bonded within 1.22 times the sum of their covalent radii plus 0.1 Å, and hollows of different stacking aren't told apart.", "search": "The learned potential PET-MAD began 18 scans and 40 guesses with the bonds half made, and refined the lowest, which it also tried at 24 other places. Another learned potential climbed from 32 copies of the lowest tops. DFT tried 3 of the lowest paths, and a lower one may exist. Moves between sites and conformers are taken to be faster than the step. One calculator jumped between all these structures, which is the likely cause of any warning on its trajectory's energy.", "known_errors": ["Against 15 barriers of small molecules on Ru, Rh, Ir and NiAl, derived from measurements (three are those of functionals that match molecular beams, one of them RPBE), the mean absolute error was 0.41 eV (46% of the mean size) in rev-vdW-DF2, 0.50 (55%) in r²SCAN+rVV10, 0.35 (39%) in optB88-vdW and 0.16 (18%) in RPBE. On average rev-vdW-DF2 put the 7 from the gas 0.56 eV (77%) too low, the 5 splittings on the surface 0.29 eV (31%) too low and the 3 recombinations 0.28 eV (22%) too high. In rev-vdW-DF2, 29 differences between them of over 0.2 eV (0.87 on average) were 58% off, and 86% had the right sign. So rev-vdW-DF2 missed our pass mark (0.2 eV and 25%, with differences under 50% off and 85% right in sign). RPBE met it. Trends between faces are barely tested. No measured case had a halogen, a precursor or a large ligand, or was on Mo or a silicide.", "In all 26 whole reactions that were checked against tabulated enthalpies (of metal halides, carbonyls and RuO₄), all four methods put the way from the gaseous precursor to the film too far uphill, by a mean 1.6 to 1.9 eV a molecule (47% to 57% of the mean size). Their spread doesn't show this error, and how it's shared among the steps is unknown.", "A random 162 steps were searched again on PET-MAD alone, about three times as hard and from another seed. In rev-vdW-DF2 its top was over 0.1 eV lower (about 14% of a typical barrier) in 24, and that much higher in 11. Only 10 of the lower ones were converged saddles that lead to the products, and those were at most 0.5 eV lower.", "As a test of the program alone, VASP made r²SCAN+rVV10 single points on the same structures for 1099 steps of smaller fragments without spin. Its barriers differed from our DFT code's by a mean 0.004 eV (0.6% of their mean size), and by at most 0.03."], "outcome": "The top is a saddle that was converged on DFT's forces, with a negative curvature along its mode. DFT relaxations from its two sides gave the structures before and after it. Those could stop at 0.05 eV/Å, so either may be a shelf and no true minimum.", "top_above_the_reactants_eV": {"rev-vdW-DF2": 1.18, "r²SCAN+rVV10": 1.15, "optB88-vdW": 1.23, "RPBE": 1.46, "range": "0.31 eV, 25% of their mean size (0.08 eV without RPBE)"}, "reaction_energy_eV": {"rev-vdW-DF2": 0.69, "r²SCAN+rVV10": 0.57, "optB88-vdW": 0.79, "RPBE": 0.94, "range": "0.37 eV, 49% of their mean size (0.22 eV without RPBE)", "signs": "agree"}, "rates": {"about": "By transition-state theory, at kT/h over the highest in free energy of the top and the two sides, with no tunnelling, diffusion or count of equivalent paths. Where two fragments meet, a constant is per site, and is to be multiplied by both coverages. The adsorbate's atoms vibrate harmonically on a rigid slab, with imaginary modes and those under 50 cm⁻¹ raised to that, which understates the entropy of what is loosely bound.", "°C": [200, 300, 400], "forward": {"rev-vdW-DF2_zero_point_change_to_the_top_eV": -0.17, "rev-vdW-DF2_prefactor_over_the_top_at_300_°C_per_s": "2.4e+12", "log10_rate_constant_per_s": {"rev-vdW-DF2": [1.5, 3.4, 4.8], "r²SCAN+rVV10": [1.9, 3.7, 5.1], "optB88-vdW": [1.0, 3.1, 4.5], "RPBE": [-1.4, 1.0, 2.7], "range": [3.3, 2.7, 2.4], "range_without_RPBE": [0.9, 0.6, 0.6]}}, "backward": {"rev-vdW-DF2_zero_point_change_to_the_top_eV": -0.03, "rev-vdW-DF2_prefactor_over_the_top_at_300_°C_per_s": "1.2e+13", "log10_rate_constant_per_s": {"rev-vdW-DF2": [8.1, 9.0, 9.6], "r²SCAN+rVV10": [7.1, 8.2, 9.0], "optB88-vdW": [8.7, 9.5, 10.1], "RPBE": [7.7, 8.7, 9.4], "range": [1.6, 1.3, 1.1], "range_without_RPBE": [1.6, 1.3, 1.1]}}}, "in_rev-vdW-DF2": {"apart": {"Ni(iPr-dad)*": "Ni to 2 Ni and 2 Si; N to 1 Ni (×2); C to 1 Ni (×2)", "Ni(CH3CH(CH2)NCHCHNCH(CH3)CH3)*": "Ni to 3 Ni and 2 Si; C to 1 Ni (×3); N to 1 Si; N to 1 Ni", "H*": "H to 2 Ni"}, "along_the_path": {"before": {"eV_against_the_top_on_the_structures_mesh": -0.71, "parting_C24–H26_Å": 1.14, "bonded": "Ni to 3 Ni and 2 Si; C to 1 Ni; N to 1 Si; H to 1 Ni"}, "top": {"eV_against_the_top_on_the_structures_mesh": 0.0, "parting_C24–H26_Å": 1.69, "bonded": "Ni to 3 Ni and 2 Si; C to 1 Ni (×2); N to 1 Si; H to 1 Ni"}, "after": {"eV_against_the_top_on_the_structures_mesh": -0.38, "parting_C24–H26_Å": 2.42, "bonded": "Ni to 3 Ni and 2 Si; C to 1 Ni (×2); N to 1 Si; H to 2 Ni"}}, "at_the_top": {"bonds_to_the_slab_Å": {"Ni1–Si(s)": [2.24, 2.5], "Ni1–Ni(s)": [2.56, 2.58, 2.64], "C15–Ni(s)": [2.03], "N17–Si(s)": [1.8], "C24–Ni(s)": [2.05], "H26–Ni(s)": [1.47]}, "own_bonds_Å": {"C2–C6": 1.53, "C6–C8": 1.52, "Ni1–N12": 1.97, "C6–N12": 1.48, "N12–C13": 1.3, "C13–C15": 1.45, "Ni1–N17": 2.07, "C15–N17": 1.47, "N17–C18": 1.48, "C18–C20": 1.53, "C18–C24": 1.53}, "bader_charge_e": -0.83, "bader_charges_e": {"Ni1": 0.24, "C2": 0.01, "C6": 0.35, "C8": 0.02, "N12": -1.11, "C13": 0.57, "C15": 0.16, "N17": -1.32, "C18": 0.33, "C20": 0.01, "C24": -0.14}, "work_function_eV": {"clean": 4.96, "with_it": 4.04}, "d_band_centre_of_the_bonded_atoms_when_clean_eV": -1.64, "largest_move_of_a_slab_atom_Å": 0.24, "wavenumbers_cm-1": "809i 57 74 79 90 109 117 126 167 192 196 207 218 247 253 270 293 295 339 358 374 398 446 448 489 511 566 590 701 723 826 844 862 891 916 922 933 942 983 1002 1009 1069 1088 1104 1119 1146 1161 1195 1249 1264 1280 1290 1298 1300 1330 1343 1360 1388 1392 1415 1427 1431 1437 1440 1512 2002 2703 2843 2882 2906 2930 2940 2971 2981 2981 2986 2992 3000 3016 3017 3030", "structure_Å": "Ni1 0.00 0.00 0.58; C2 -2.93 -1.93 2.81; H3 -2.51 -2.94 2.89; H4 -3.40 -1.80 1.80; H5 -3.75 -1.83 3.54; C6 -1.88 -0.83 3.02; H7 -1.51 -0.93 4.06; C8 -2.49 0.56 2.87; H9 -3.29 0.71 3.61; H10 -2.92 0.68 1.86; H11 -1.73 1.34 3.00; N12 -0.71 -0.98 2.14; C13 0.05 -2.04 2.25; H14 -0.23 -2.87 2.91; C15 1.28 -2.09 1.48; H16 2.01 -2.84 1.82; N17 1.81 -0.75 1.25; C18 2.56 -0.10 2.36; H19 1.88 -0.12 3.24; C20 3.83 -0.87 2.72; H21 4.55 -0.83 1.88; H22 4.30 -0.41 3.60; H23 3.63 -1.92 2.95; C24 2.84 1.37 2.04; H25 3.44 1.77 2.87; H26 4.01 2.27 1.21; H27 1.91 1.95 2.01; Ni(s) -0.04 -0.59 -1.90; Ni(s) 1.21 1.47 -1.25; Si(s) 2.20 -0.48 -0.49; Si(s) -1.06 1.58 -0.60; Ni(s) -2.20 -0.44 -0.69; Ni(s) 0.84 -2.48 -0.47; Ni(s) 3.39 1.55 0.08"}}, "notes": ["Whatever has over nine atoms other than H is in a wider cell than the rest. Each energy is taken against its own cell's clean slab."], "run_times": ["a search for a fragment's poses with the learned potential PET-MAD (135 atoms): 1,338 s on 16 vCPUs (AMD EPYC).", "a search for a step's saddles with the learned potential PET-MAD (135 atoms): 4,034 s on 16 vCPUs (Intel Xeon).", "rev-vdW-DF2 search for a saddle and its ends in our DFT code, with the learned potential PET-MAD choosing the steps (135 atoms): 1,341 s on 16 vCPUs (AMD EPYC).", "rev-vdW-DF2 relaxation of a slab in our DFT code (108 atoms): 70 s on 16 vCPUs (AMD EPYC).", "rev-vdW-DF2 single point on a slab in our DFT code, with a search for lower electronic states, 3 runs (108 to 135 atoms): 65 to 739 s each on 16 vCPUs (AMD EPYC).", "r²SCAN+rVV10 single point on a slab in our DFT code, with a search for lower electronic states, 2 runs (108 to 135 atoms): 272 to 372 s each on 16 vCPUs (AMD EPYC, Intel Xeon).", "optB88-vdW single point on a slab in our DFT code, with a search for lower electronic states, 2 runs (108 to 135 atoms): 60 to 76 s each on 16 vCPUs (AMD EPYC).", "RPBE single point on a slab in our DFT code, with a search for lower electronic states, 2 runs (108 to 135 atoms): 46 to 70 s each on 16 vCPUs (AMD EPYC).", "searches for saddles and their ends with a learned potential, and not DFT (135 atoms): 40 s on one shared H100.", "rev-vdW-DF2 force constants of an adsorbate by finite differences in our DFT code, 5 runs (135 atoms): 805 to 1,600 s each on 16 vCPUs (AMD EPYC, Intel Xeon)."]}